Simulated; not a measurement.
{"formula": "Zr8Pd3Zn", "space_group": "P4/mmm", "property": "surface energy and work function", "of": {"face": "(0 0 1)", "terminations": ["Zn, with Zr at 1.71 Å beneath it as cut", "Zr, with Zr at 2.05 Å, Pd at 3.75 Å, Zr at 5.46 Å, Zr at 7.48 Å, Pd at 9.18 Å, Zr at 10.88 Å, Zr at 12.91 Å and Pd at 14.61 Å beneath it as cut"]}, "method": {"name": "r²SCAN on a slab", "program": "dft", "known_error": "In our r²SCAN tests, work functions were 0.2 eV too low on average and up to 0.7 (37 faces of 16 crystals), and five elements' mean surface energies within 21% of measurement; compounds' are untested."}, "notes": ["The surface stress is rough: in our test on one face of a metal, it went from 0.8 to 1.9 N/m with the mesh and the thickness.", "The cut breaks 36.2 Zr–Zn (2.91 Å) and 9.0 Zr–Zr (3.42 Å) bonds per nm², for the two new faces together.", "The slab's two sides differ, so its energy and stress are their means, and any pair of numbers is in the order of the terminations.", "The slab is bare and stoichiometric. A learned potential (PET-OMat) chose its cut and starting positions, from which r²SCAN relaxed it, with its middle held. A reconstruction may have been missed, and no other thickness was tried."], "values": {"mean_surface_energy_J_per_m2": 1.71, "work_function_eV": [4.01, 3.66], "mean_tensile_surface_stress_averaged_over_directions_N_per_m": 1.8, "outer_atoms_move_out_from_slab_middle_A": [{"Zn": -0.06}, {"Zr": -0.07}]}, "structure": {"cell": {"a": 3.325, "c": 21.784}, "sites": [["Zr", "2g", 0, 0, 0.171], ["Zr", "2g", 0, 0, 0.3276], ["Zr", "2h", 0.5, 0.5, 0.0781], ["Zr", "2h", 0.5, 0.5, 0.4215], ["Pd", "1a", 0, 0, 0], ["Pd", "2h", 0.5, 0.5, 0.2492], ["Zn", "1b", 0, 0, 0.5]], "relaxed_in": "r²SCAN", "starting_structure": "a guess, made by putting other elements into another crystal's structure, and relaxing or resizing it with learned potentials", "slab": {"atoms": 12, "thickness_A": 21.8, "surface_cell": {"a": 3.32, "b": 3.32, "gamma": 90.0}}}, "ground_state": {"method": "r²SCAN", "program": "dft", "energy_above_hull_meV_per_atom": 0, "magnetic_order": "none"}, "notes_on_the_results": {"notes": ["Another cut of this face gives 1.67 J/m²."]}, "run_times": {"this_property": ["The learned potential PET-OMat, first guess at the structure, which DFT may not use (12 atoms): 8 s on 4 vCPUs (Intel Xeon).", "The learned potential PET-OMat, screening and relaxations of candidate slabs, 3 runs (at most 112 atoms): from 58 s (1 face) to 3.5 min (15 faces) on 16 vCPUs, summing to 5.5 min.", "r²SCAN relaxation in a fixed cell, 7 runs (cell with vacuum): from 15 s (24 atoms, 64 k-points, 4 steps) to 5.5 min (48 atoms, 22 k-points, 8 steps) on 16 vCPUs, summing to 19 min.", "r²SCAN single point (12 atoms, 289 k-points, cell with vacuum): 84 s on 4 vCPUs (Intel Xeon).", "r²SCAN single point, 11 runs: from 7 s (12 atoms, 867 k-points) to 3.6 min (96 atoms, 34 k-points, cell with vacuum) on 16 vCPUs, summing to 14 min.", "Together these used 10 vCPU-hours.", "These runs were for 7 cuts of its faces together."]}}